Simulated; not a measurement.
{"formula": "NaBiCl4", "space_group": "C2/c", "property": "electric field gradients and quadrupole couplings", "method": {"name": "r²SCAN+rVV10", "program": "dft", "known_error": "In our tests on 74 crystals, 83 quadrupole couplings of various elements lay typically 10% from the measured ones, and within 25% four times in five, though small ones can be far off."}, "notes": ["The gradients are for atoms at rest. Vzz is the tensor's principal value of largest size. A coupling is the size of eQVzz/h, for the isotope's tabulated quadrupole moment Q (Stone, IAEA, INDC(NDS)-0833, 2021, and for Bi arXiv:2503.19488). A site's number counts its element's sites in the structure's order. The gradients are calculated with harder PAW data than usual, which can change the gradients at elements other than Bi by about a tenth.", "Spin–orbit coupling is left out, which can move the gradients at and beside Bi. In our tests it moved some heavy elements' by next to nothing, and Bi's in Bi₂Se₃ by over half.", "The remaining notes are on the crystal's structure and ground state.", "Without spin–orbit coupling, the gap in r²SCAN+rVV10 of a compound of Pb, Bi or Po can be far wider than the real one, as it is in PbTe and Bi₂Te₃.", "With spin–orbit coupling a gap in r²SCAN+rVV10 is usually too narrow, so it needn't be nearer the real one than the gap without."], "caution": "The crystal's structure or ground state is in some doubt; see the notes after the results.", "structure": {"cell": {"a": 7.642, "b": 16.182, "c": 6.998, "beta": 124.63}, "sites": [["Na", "4e", 0, 0.0623, 0.25], ["Bi", "4e", 0, 0.8209, 0.25], ["Cl", "8f", 0.2337, 0.0666, 0.7352], ["Cl", "8f", 0.2361, 0.187, 0.2228]], "relaxed_in": "r²SCAN+rVV10", "starting_structure": "a calculated one from the Alexandria database"}, "values": {"sites": {"Na": {"Vzz_1e21_V_per_m2": 0.198, "asymmetry": 0.18, "isotope": "23Na", "quadrupole_coupling_size_MHz": 0.499, "highest_NQR_line_MHz": 0.251}, "Bi": {"Vzz_1e21_V_per_m2": -8.05, "asymmetry": 0.65, "Vzz_axis": "along b", "isotope": "209Bi", "quadrupole_coupling_size_MHz": 82.1, "highest_NQR_line_MHz": 13.2}, "Cl1": {"Vzz_1e21_V_per_m2": 12.1, "asymmetry": 0.04, "isotope": "35Cl", "quadrupole_coupling_size_MHz": 24.0, "highest_NQR_line_MHz": 12.0}, "Cl2": {"Vzz_1e21_V_per_m2": -9.04, "asymmetry": 0.37, "isotope": "35Cl", "quadrupole_coupling_size_MHz": 17.9, "highest_NQR_line_MHz": 9.13}}}, "ground_state": {"method": "r²SCAN+rVV10", "program": "dft", "energy_above_hull_meV_per_atom": 24, "magnetic_order": "none"}, "notes_on_the_results": {"notes": ["By Löwdin's projections, Bi's p orbital along the axis of Vzz holds 0.63 electrons, and the two across it 0.60 each on average. These counts move charge from anions to cations, so they compare only between sites with like neighbours, and to about 0.03 electron. In our tests an imbalance of under 0.2 electron followed the gradient poorly.", "The remaining notes are on the crystal's structure and ground state.", "The crystal lies 24 meV per atom above another structure of this formula, one from our own calculations in space group P-1."]}, "run_times": {"this_property": ["r²SCAN+rVV10 single point with electric field gradients (12 atoms, 120 k-points, 800 eV cutoff): 25 s on 16 vCPUs (Intel Xeon).", "r²SCAN+rVV10 single point (12 atoms, 120 k-points): 14 s on 16 vCPUs (Intel Xeon).", "Together these used 10 vCPU-minutes."]}}